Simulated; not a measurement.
{"formula": "LiAcPt2In", "space_group": "I-4m2", "property": "relaxed structure and formation energy", "method": {"name": "r²SCAN", "program": "our DFT code", "known_error": "On alloys and other crystals with few anions or none in our tests, it missed measured formation enthalpies by 0.05 eV per atom and volumes by 1.5% on average."}, "notes": ["A learned potential took the relaxation's first steps, and DFT finished it. No distortion of lower symmetry was looked for, except any that an order of spins or orbitals brings, so the crystal may be unstable against one.", "The values with spin–orbit coupling rest on a further run, with no atom moved. All the others leave it out. In our tests on six compounds, our DFT code and VASP differed by 0.01 eV per atom on average in the coupling's effect on the formation energy.", "The hull is built from a list of measured and predicted phases of these elements, in the same method. Most of those were relaxed by a learned potential and then loosely by DFT, which in a few left the potential's cell as it was.", "In our tests the cohesive energies of 22 transition metals missed by 0.4 eV per atom on average, and a compound carries its elements' errors in proportion.", "The states at the Fermi level are averaged over about 0.1 eV.", "The formation energy is relative to bcc Li, fcc Ac, fcc Pt and tetragonal In.", "Our list of phases has no other structure of this formula, so none was compared.", "Actinium has no stable isotope, so this crystal is radioactive."], "values": {"formation_energy_eV_per_atom": -0.967, "energy_above_hull_meV_per_atom": 0, "cohesive_energy_eV_per_atom": 4.74, "band_gap_eV": 0.0, "states_at_fermi_level_per_eV_per_atom": 0.35, "unenhanced_sommerfeld_coefficient_mJ_per_K2_per_mol_of_atoms": 0.82, "density_g_per_cm3": 11.3, "volume_Å3_per_atom": 21.72, "magnetic_order": "none", "formation_energy_with_spin_orbit_eV_per_atom": -0.939, "band_gap_with_spin_orbit_eV": 0.0, "states_at_fermi_level_with_spin_orbit_per_eV_per_atom": 0.36, "dimensions_of_bonding": 3, "is_polar": false, "nearest_neighbours_Å": {"Li–Pt": 2.74, "Pt–In": 2.74, "Ac–Pt": 3.23}, "neighbours": {"Li": "4 Pt at 2.74 Å, 4 In at 2.92 Å and 4 Ac at 3.79 Å", "Ac": "8 Pt at 3.23 Å, 4 Li at 3.79 Å, 4 In at 3.79 Å and 4 Ac at 4.14 Å", "Pt": "2 Li at 2.74 Å, 2 In at 2.74 Å, 1 Pt at 2.75 Å and 4 Ac at 3.23 Å", "In": "4 Pt at 2.74 Å and 4 Li at 2.92 Å"}, "lowest_mixture_of_other_formulas": [{"formula": "Ac3Pt4In4", "space_group": "Immm", "share_of_atoms": 0.44, "formation_energy_eV_per_atom": -1.018, "structure_is_from": "OQMD"}, {"formula": "Li2AcPt3", "space_group": "P6/mmm", "share_of_atoms": 0.36, "formation_energy_eV_per_atom": -0.9, "structure_is_by_analogy": true}, {"formula": "Li2PtIn", "space_group": "F-43m", "share_of_atoms": 0.16, "formation_energy_eV_per_atom": -0.631, "structure_is_from": "the Materials Project"}, {"formula": "AcPt", "space_group": "Fm-3m", "share_of_atoms": 0.04, "formation_energy_eV_per_atom": -1.271, "structure_is_from": "OQMD"}], "energy_above_that_mixture_meV_per_atom": -43}, "structure": {"cell": {"a": 4.136, "c": 12.697}, "sites": [["Li", "2a", 0, 0, 0], ["Ac", "2c", 0, 0.5, 0.25], ["Pt", "4f", 0, 0.5, 0.6418], ["In", "2b", 0, 0, 0.5]], "relaxed_in": "r²SCAN", "before_relaxation": {"source": "a calculated one from the Alexandria database", "space_group": "I-4m2", "cell": {"a": 4.128, "c": 12.913}, "sites": [["Li", "2a", 0, 0, 0], ["Ac", "2c", 0, 0.5, 0.25], ["Pt", "4f", 0, 0.5, 0.6428], ["In", "2b", 0, 0, 0.5]]}}, "notes_on_the_results": {"notes": ["The relaxed crystal is itself among the listed phases, one from Alexandria.", "No lower state came from starting with parallel spins."]}, "run_times": {"relaxation_and_ground_state": ["The learned potential PET-MAD, first guess at the structure, which DFT may not use (5 atoms): 10 s on 4 vCPUs (AMD EPYC).", "Our DFT code, r²SCAN single point, 5 runs (5 atoms): from 12 s (288 k-points, light settings) to 47 s (288 k-points, spin-polarised, light settings) on 4 vCPUs (Intel Xeon), summing to 2.4 min.", "Our DFT code, r²SCAN relaxation (5 atoms, 400 k-points, 6 steps): 91 s on 4 vCPUs (Intel Xeon).", "Our DFT code, r²SCAN single point with band energies (5 atoms, 400 k-points, bands at 184 k-points): 38 s on 4 vCPUs (Intel Xeon).", "Our DFT code, r²SCAN single point with density of states (5 atoms, 243 k-points, 1,944-point k-mesh for the density of states): 37 s on 4 vCPUs (Intel Xeon).", "Our DFT code, r²SCAN+SOC single point with density of states (5 atoms, 243 k-points, 1,944-point k-mesh for the density of states): 96 s on 16 vCPUs (Intel Xeon).", "Together these used 47 vCPU-minutes."]}}